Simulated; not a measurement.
{"formula": "Sm2Te3", "space_group": "Pnma", "property": "Bader charges", "method": {"name": "r²SCAN+rVV10, with Bader's analysis of the density", "program": "our DFT code", "known_error": "In our tests on ten compounds of lanthanides with 4f in the core, our DFT code's charge on the lanthanide was 0.03 to 0.08 e higher than VASP's, and no other element's differed by more."}, "notes": ["A Bader charge is not an oxidation state: in a salt it's usually smaller, and in an alloy it also counts how the atoms share the space.", "Our own script averages the atoms' charges, and gives any maximum of the density on a bond between two like atoms of a non-metal or metalloid to those atoms.", "The values leave out spin–orbit coupling.", "The remaining notes are on the crystal's structure and ground state.", "Sm is calculated as trivalent, with its 4f electrons held in the core, so their moment and levels are left out. Its PAW file is pslibrary's, regenerated with an added f projector that was set by agreement with VASP.", "Sm's empty 4f level may really lie below the conduction band, and narrow the gap.", "The ground state leaves out spin–orbit coupling, which may narrow or close its gap.", "Without spin–orbit coupling, a narrow gap in r²SCAN+rVV10 of a compound of Sb, Te, Hg or Tl can be too wide as well as too narrow."], "caution": "The crystal's structure or ground state is in some doubt; see the notes after the results.", "values": {"mean_charges_e": {"Sm": 1.72, "Te": -1.15}, "mean_basin_volumes_Å3": {"Sm": 19.8, "Te": 39.1}}, "structure": {"cell": {"a": 12.142, "b": 4.348, "c": 11.895}, "sites": [["Sm", "4c", 0.0172, 0.25, 0.1877], ["Sm", "4c", 0.1961, 0.25, 0.4979], ["Te", "4c", 0.1186, 0.25, 0.9431], ["Te", "4c", 0.2756, 0.25, 0.1969], ["Te", "4c", 0.4571, 0.25, 0.8763]], "relaxed_in": "r²SCAN+rVV10", "starting_structure": "a calculated one from the Materials Project"}, "ground_state": {"method": "r²SCAN+rVV10", "program": "our DFT code", "energy_above_hull_meV_per_atom": 0, "magnetic_order_without_4f_moments": "none"}, "notes_on_the_results": {"notes": ["The remaining notes are on the crystal's structure and ground state.", "Learned potentials relaxed some other structures of this formula and put them higher, and DFT didn't calculate them, so one may still be lower.", "A further run in VASP shows that spin–orbit coupling may open, close or invert a gap in the ground state."]}, "run_times": {"this_property": ["Our DFT code, r²SCAN+rVV10 single point with Bader charges (20 atoms, 84 k-points): 24 s on 16 vCPUs (AMD EPYC)."]}}